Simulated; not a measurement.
{"formula": "TaFe3", "space_group": "R3m", "property": "electric field gradients and quadrupole couplings", "method": {"name": "r²SCAN", "program": "dft", "known_error": "In our tests on 74 crystals, none a known magnet or with a U, 83 quadrupole couplings lay typically 10% from the measured ones, but small ones can be far off, and in four salts with nearly degenerate d orbitals Fe's Mössbauer splittings were mostly 1.6 to 3 times too large."}, "notes": ["The gradients are for atoms at rest. Vzz is the tensor's principal value of largest size. A coupling is the size of eQVzz/h, for the isotope's tabulated quadrupole moment Q (Stone, IAEA, INDC(NDS)-0833, 2021). A site's number counts its element's sites in the structure's order.", "Spin–orbit coupling is left out, which can move the gradients at and beside Ta. In our tests it moved some heavy elements' by next to nothing, and Bi's in Bi₂Se₃ by over half.", "The gradients are those of the magnetic state, whose order, uneven filling of the orbitals or slight distortion can give a site a gradient or an asymmetry that the structure's symmetry forbids. Where it makes a site's atoms differ, the largest is given. An NQR line leaves out the hyperfine field of that order, which would split it.", "The remaining notes are on the crystal's structure and ground state.", "r²SCAN puts the magnetic metals Cr, Fe and Co too low in energy beside many of their compounds, so one that has been made can seem unstable, most of all where that element is among its competing phases.", "r²SCAN can give a metal moments that are too large, or that the real one lacks, and can choose the wrong order."], "caution": "Some of these results are doubtful; see the notes after them.", "structure": {"cell": {"a": 4.806, "c": 23.603}, "sites": [["Ta", "3a", 0, 0, 0], ["Ta", "3a", 0, 0, 0.1262], ["Ta", "3a", 0, 0, 0.5061], ["Fe", "3a", 0, 0, 0.3149], ["Fe", "3a", 0, 0, 0.6279], ["Fe", "3a", 0, 0, 0.815], ["Fe", "9b", 0.1667, 0.8333, 0.3978], ["Fe", "9b", 0.167, 0.833, 0.899]], "relaxed_in": "r²SCAN", "starting_structure": "a guess, made by putting other elements into another crystal's structure, and relaxing or resizing it with learned potentials"}, "values": {"sites": {"Ta1": {"Vzz_1e21_V_per_m2": -3.74, "asymmetry": 0.0, "Vzz_axis": "along c (towards a neighbouring Ta)", "isotope": "181Ta", "quadrupole_coupling_size_MHz": 287, "highest_NQR_line_MHz": 61.5}, "Ta2": {"Vzz_1e21_V_per_m2": -2.0, "asymmetry": 0.0, "Vzz_axis": "along c (towards a neighbouring Ta)", "isotope": "181Ta", "quadrupole_coupling_size_MHz": 154, "highest_NQR_line_MHz": 32.9}, "Ta3": {"Vzz_1e21_V_per_m2": 3.99, "asymmetry": 0.0, "Vzz_axis": "along c (towards a neighbouring Fe)", "isotope": "181Ta", "quadrupole_coupling_size_MHz": 306, "highest_NQR_line_MHz": 65.5}, "Fe1": {"Vzz_1e21_V_per_m2": -6.13, "asymmetry": 0.0}, "Fe2": {"Vzz_1e21_V_per_m2": 0.0}, "Fe3": {"Vzz_1e21_V_per_m2": -4.75, "asymmetry": 0.0}, "Fe4": {"Vzz_1e21_V_per_m2": -4.85, "asymmetry": 0.25}, "Fe5": {"Vzz_1e21_V_per_m2": -5.69, "asymmetry": 0.1}}}, "ground_state": {"method": "r²SCAN", "program": "dft", "energy_above_hull_meV_per_atom": 1, "magnetic_order": "ferrimagnetic"}, "notes_on_the_results": {"notes": ["By Löwdin's projections, Ta1's d orbitals hold 4.16 electrons, and dxy + dx²−y² − (dxz + dyz)/2 − dz² is −0.02, with z along the axis of Vzz; Ta2's d orbitals hold 4.18 electrons, and dxy + dx²−y² − (dxz + dyz)/2 − dz² is −0.01, with z along the axis of Vzz; Ta3's d orbitals hold 4.17 electrons, and dxy + dx²−y² − (dxz + dyz)/2 − dz² is +0.02, with z along the axis of Vzz. These counts move charge from anions to cations, so they compare only between sites with like neighbours, and to about 0.03 electron. A positive imbalance makes Vzz more positive, but uneven p orbitals, which aren't counted, often outweigh it.", "At Fe2, Vzz is under 0.005 in size, and is counted as zero.", "At Fe1, Fe3, Fe4 and Fe5, a coarser mesh of k-points may change the gradient by up to a quarter, or by 0.04 × 10²¹ V/m² where it is small."]}, "run_times": {"this_property": ["r²SCAN single point with electric field gradients, 2 runs (12 atoms, spin-polarised): 49 s (500 k-points) and 1.8 min (1,323 k-points) on 16 vCPUs (AMD EPYC).", "r²SCAN single point (12 atoms, 784 k-points, spin-polarised): 79 s on 16 vCPUs (AMD EPYC).", "Together these used 62 vCPU-minutes."]}}